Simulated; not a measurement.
{"formula": "ScZrFeRu", "space_group": "F-43m", "property": "Bader charges", "method": {"name": "r²SCAN, with Bader's analysis of the density", "program": "our DFT code", "known_error": "In our tests on over 100 crystals, our DFT code's and VASP's mean charges of an element differed by 0.01 e in the median, and by about 0.3 e at most, in perchlorates, where our DFT code's match a calculation with all the electrons."}, "notes": ["A Bader charge is not an oxidation state: in a salt it's usually smaller, and in an alloy it also counts how the atoms share the space.", "Our own script averages the atoms' charges, and gives any maximum of the density on a bond between two like atoms of a non-metal or metalloid to those atoms.", "Electrons between the atoms, as in an electride, count as an atom's unless the density has a maximum there.", "The remaining notes are on the crystal's structure and ground state.", "r²SCAN puts the magnetic metals Cr, Fe and Co too low in energy beside many of their compounds, so one that has been made can seem unstable, most of all where that element is among its competing phases."], "caution": "The crystal's structure or ground state is in some doubt; see the notes after the results.", "values": {"mean_charges_e": {"Sc": 1.47, "Zr": 1.37, "Fe": -1.01, "Ru": -1.83}, "mean_basin_volumes_Å3": {"Sc": 10.0, "Zr": 13.7, "Fe": 17.5, "Ru": 23.1}}, "structure": {"cell": {"a": 6.359}, "sites": [["Sc", "4a", 0, 0, 0], ["Zr", "4b", 0.5, 0.5, 0.5], ["Fe", "4c", 0.25, 0.25, 0.25], ["Ru", "4d", 0.75, 0.75, 0.75]], "relaxed_in": "r²SCAN", "starting_structure": "a calculated one from the Alexandria database"}, "ground_state": {"method": "r²SCAN", "program": "our DFT code", "energy_above_hull_meV_per_atom": 158, "magnetic_order": "ferromagnetic", "kind_of_order_is_decided_in_this_method": false}, "notes_on_the_results": {"notes": ["The remaining notes are on the crystal's structure and ground state.", "The magnetic order is undecided, since the lowest states are too close to rank with confidence. DFT often gives a metal weak moments that the real one lacks, so this one's may not be real."]}, "run_times": {"this_property": ["Our DFT code, r²SCAN single point with Bader charges (4 atoms, 15×15×15 k-mesh, spin-polarised): 2.2 min on 4 vCPUs (Intel Xeon)."]}}